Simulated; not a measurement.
{"formula": "CoVO3", "space_group": "P-1", "property": "orbital make-up of the electronic states", "method": {"name": "r²SCAN+U (U = 2.3 eV on Co and 1 eV on V), with Löwdin's projections of the states", "program": "our DFT code", "known_error": "In our tests on eleven compounds of Cr to Ni, VASP's U, which acts on other orbitals than our DFT code's, gave the d states 1 to 9 points more of the valence edge, in one made the lowest empty state another band's, and moved the d states' centre up by up to 0.4 eV and the anion's p down by up to 0.6 in the five where those were compared, while another choice of orbitals often changes a share by 10 to 60% of itself."}, "notes": ["Our DFT code projects the states on free atoms' orbitals, made orthogonal by Löwdin's method, and our own script averages over energy, so counts and shares are approximate.", "A shell's centre is the mean energy of the middle 80% of its filled states, over all its element's atoms, and its marks are the means around their 10% and 90% points. Its count includes its share of the bonds, so a formally empty shell has one too.", "What a shell has below the lowest energy that is counted, as in the 2s bands of N, O and F, is left out, so its count can be short.", "Energies are from the valence-band top, and states are counted down to −12 eV. A shell may have gaps between its marks, so its centre is a mean and needn't be a level. Weight in a distant band can pull a mark far out, and the centre too.", "The U lowers the filled states of the shell that it acts on and raises the empty ones, so these figures depend on its size.", "The shares of the highest filled and the lowest empty state are means over any states that are degenerate with them. Those within 0.3 eV can differ, since a flatter band nearby can outweigh that state.", "The rest of the states lies in shells that aren't named, such as most elements' outer s, or in no orbital, as between the atoms. Most metals' empty p shells aren't projected on, so their neighbours' counts and shares take in part of that weight.", "The remaining notes are on the crystal's structure and ground state.", "In our tests on oxides, the gap in r²SCAN with a U missed measured ones by 0.5 eV on average, and was about as often too wide as too narrow.", "r²SCAN+U can choose the wrong magnetic order, or give one to a crystal that really has none."], "caution": "The crystal's structure or ground state is in some doubt; see the notes after the results.", "structure": {"cell": {"a": 4.921, "b": 5.04, "c": 5.415, "alpha": 62.44, "beta": 89.76, "gamma": 61.57}, "sites": [["Co", "2i", 0.1501, 0.2126, 0.4295], ["V", "2i", 0.3553, 0.7841, 0.0524], ["O", "2i", 0.0738, 0.7111, 0.2341], ["O", "2i", 0.2696, 0.6685, 0.7652], ["O", "2i", 0.4648, 0.9857, 0.2386]], "relaxed_in": "r²SCAN+U (U = 2.3 eV on Co and 1 eV on V)", "starting_structure": "a calculated one from the Materials Project"}, "values": {"filled_shells": {"Co 3d": {"electrons_per_atom": 7.2, "centre_eV": -3.24, "lower_mark_eV": -6.1, "upper_mark_eV": -1.1}, "V 3d": {"electrons_per_atom": 2.9, "centre_eV": -3.46, "lower_mark_eV": -6.3, "upper_mark_eV": -0.1}, "O 2p": {"electrons_per_atom": 5.0, "centre_eV": -4.09, "lower_mark_eV": -6.3, "upper_mark_eV": -1.7}}, "shares_within_0.3_eV_of_the_valence_band_top_percent": {"V 3d": 64, "O 2p": 24, "Co 3d": 9, "the rest": 3}, "shares_within_0.3_eV_of_the_conduction_band_bottom_percent": {"V 3d": 74, "O 2p": 17, "Co 3d": 5, "the rest": 4}, "shares_of_the_highest_filled_state_percent": {"V 3d": 63, "O 2p": 29, "Co 3d": 6, "the rest": 2}, "shares_of_the_lowest_empty_state_percent": {"V 3d": 75, "O 2p": 15, "Co 3d": 6, "the rest": 4}}, "ground_state": {"method": "r²SCAN+U", "program": "our DFT code", "energy_above_hull_meV_per_atom": 15, "magnetic_order": "antiferromagnetic"}, "notes_on_the_results": {"notes": ["The remaining notes are on the crystal's structure and ground state.", "The crystal's relaxation began in space group P1 with 10 atoms in the primitive cell, and ended within 0.03 Å of the higher symmetry of space group P-1.", "The electrons with a U may settle in several states, and this is the lowest that a search found in this cell."]}, "run_times": {"this_property": ["Our DFT code, r²SCAN+U single point with density of states (20 atoms, 108 k-points, 1,008-point k-mesh for the density of states, spin-polarised): 1.7 min on 16 vCPUs (AMD EPYC)."]}}